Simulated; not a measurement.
{"series": "Core levels after adsorption of GaMe on the metals, nitrides and oxides that meet in selective deposition", "what_changes": "the surface", "about": "These values are gathered from the members' own records, and the series may have further members that aren't given here. A pair of members is compared in the methods that have both. The methods disagree on it if two put it in opposite orders, each by more than any stated margin, and it's otherwise too close to tell if one is within that margin. Signs are counted likewise. A percentage is null where the mean size is within the margin. Agreement between methods doesn't show that they're right.", "quantities": [{"quantity": "shift from free GaMe's Ga bonded to C, in eV", "methods_and_checks": ["Plane-wave PAW DFT in VASP 6.6.1, as the difference of total energies with and without a core hole, corrected on a surface for the hole's periodic images. Each functional takes the same structure, which r²SCAN+rVV10 in our DFT code relaxed, mostly from a learned potential's proposal. Each element's binding energies are tied to one measured line, so the functionals' agreement on their size shows little, and it's their changes between members that test them. The runs have a frozen core, and on our test molecules r²SCAN's 2p shifts of Al, Si, P and S were on average 6 to 7% larger than all-electron PySCF's, by up to 0.6 eV, and some metals' were off by as large a share or more. A small shift whose initial- and final-state parts nearly cancel can be off by a larger one. A member with unlike atoms of an element gives the sort that its note names. Unless the quantity names an element, that atom can be of another element from one member to the next, as the one that binds comes first. Outside metals each face has its own zero, its vacuum level, so a change of binding energy between faces includes that of their potentials, and spectra wouldn't show it as it stands. Members can differ in their site and coverage, and their own records have the known errors."], "members": [{"member": "bare Cu(111)", "note": "2p3/2 of Ga in GaMe, bonded to C, and to 3 Cu of the surface; counted from free GaMe's Ga bonded to C; its sort is unchecked against measurements", "r²SCAN": -2.95, "RPBE": -3.02, "PBEsol": -2.81}, {"member": "hydroxylated α-Al₂O₃(0001), with 15.3 bridging OH per nm²", "note": "2p3/2 of Ga in GaMe, bonded to C, and to O of the surface; counted from free GaMe's Ga bonded to C; its sort is unchecked against measurements", "r²SCAN": -2.77, "HSE06": -2.74, "PBEsol": -2.81}, {"member": "α-cristobalite SiO₂(101) with 4.9 single silanols per nm²", "note": "2p3/2 of Ga in GaMe (which has no bond to the surface), bonded to C; counted from free GaMe's Ga bonded to C; its sort is unchecked against measurements", "r²SCAN": -1.62, "HSE06": -1.59, "PBEsol": -1.67}], "agreement": {"margin": 0.1, "all methods": {"on_each_member's_sign": {"agree": 3, "disagree": 0}, "on_each_pair's_order": {"agree": 2, "disagree": 0, "too_close_to_tell": 1}}, "PBEsol against r²SCAN": {"on_each_member's_sign": {"agree": 3, "disagree": 0}, "on_each_pair's_order": {"agree": 2, "disagree": 0, "too_close_to_tell": 1}, "mean_difference": 0.0167, "mean_absolute_difference_as_percent_of_the_mean_size": 3.1, "mean_absolute_difference_in_changes_between_members_as_percent_of_their_mean_size": 14.3}, "HSE06 against r²SCAN": {"on_each_member's_sign": {"agree": 2, "disagree": 0}, "on_each_pair's_order": {"agree": 1, "disagree": 0}, "mean_difference": 0.03, "mean_absolute_difference_as_percent_of_the_mean_size": 1.4, "mean_absolute_difference_in_changes_between_members_as_percent_of_their_mean_size": 0.0}}}, {"quantity": "shift from free GaMe's C bonded to 3 H and Ga, in eV", "methods_and_checks": ["Plane-wave PAW DFT in VASP 6.6.1, as the difference of total energies with and without a core hole, corrected on a surface for the hole's periodic images. Each functional takes the same structure, which r²SCAN+rVV10 in our DFT code relaxed, mostly from a learned potential's proposal. Each element's binding energies are tied to one measured line, so the functionals' agreement on their size shows little, and it's their changes between members that test them. The runs have a frozen core, and on our test molecules r²SCAN's 2p shifts of Al, Si, P and S were on average 6 to 7% larger than all-electron PySCF's, by up to 0.6 eV, and some metals' were off by as large a share or more. A small shift whose initial- and final-state parts nearly cancel can be off by a larger one. A member with unlike atoms of an element gives the sort that its note names. Unless the quantity names an element, that atom can be of another element from one member to the next, as the one that binds comes first. Outside metals each face has its own zero, its vacuum level, so a change of binding energy between faces includes that of their potentials, and spectra wouldn't show it as it stands. Members can differ in their site and coverage, and their own records have the known errors."], "members": [{"member": "bare Cu(111)", "note": "1s of C in GaMe, bonded to 3 H and Ga; counted from free GaMe's C bonded to 3 H and Ga; its own record has a doubt; its sort is unchecked against measurements. With a hole in every cell the work function is under 2 eV, so the species probably draws too many electrons.", "r²SCAN": -0.6, "RPBE": -0.68, "PBEsol": -0.53}, {"member": "hydroxylated α-Al₂O₃(0001), with 15.3 bridging OH per nm²", "note": "1s of C in GaMe, bonded to 3 H and Ga; counted from free GaMe's C bonded to 3 H and Ga; its sort is unchecked against measurements", "r²SCAN": -1.54, "HSE06": -1.54, "PBEsol": -1.55}, {"member": "α-cristobalite SiO₂(101) with 4.9 single silanols per nm²", "note": "1s of C in GaMe (which has no bond to the surface), bonded to 3 H and Ga; counted from free GaMe's C bonded to 3 H and Ga; its sort is unchecked against measurements", "r²SCAN": -0.69, "HSE06": -0.67, "PBEsol": -0.7}], "agreement": {"margin": 0.1, "all methods": {"on_each_member's_sign": {"agree": 3, "disagree": 0}, "on_each_pair's_order": {"agree": 2, "disagree": 0, "too_close_to_tell": 1}}, "PBEsol against r²SCAN": {"on_each_member's_sign": {"agree": 3, "disagree": 0}, "on_each_pair's_order": {"agree": 2, "disagree": 0, "too_close_to_tell": 1}, "mean_difference": 0.0167, "mean_absolute_difference_as_percent_of_the_mean_size": 3.2, "mean_absolute_difference_in_changes_between_members_as_percent_of_their_mean_size": 8.5}, "HSE06 against r²SCAN": {"on_each_member's_sign": {"agree": 2, "disagree": 0}, "on_each_pair's_order": {"agree": 1, "disagree": 0}, "mean_difference": 0.01, "mean_absolute_difference_as_percent_of_the_mean_size": 0.9, "mean_absolute_difference_in_changes_between_members_as_percent_of_their_mean_size": 2.4}}}, {"quantity": "shift from the substrate's own line, of a surface atom that the species has changed, in eV", "methods_and_checks": ["Plane-wave PAW DFT in VASP 6.6.1, as the difference of total energies with and without a core hole, corrected on a surface for the hole's periodic images. Each functional takes the same structure, which r²SCAN+rVV10 in our DFT code relaxed, mostly from a learned potential's proposal. Each element's binding energies are tied to one measured line, so the functionals' agreement on their size shows little, and it's their changes between members that test them. The runs have a frozen core, and on our test molecules r²SCAN's 2p shifts of Al, Si, P and S were on average 6 to 7% larger than all-electron PySCF's, by up to 0.6 eV, and some metals' were off by as large a share or more. A small shift whose initial- and final-state parts nearly cancel can be off by a larger one. A member with unlike atoms of an element gives the sort that its note names. Unless the quantity names an element, that atom can be of another element from one member to the next, as the one that binds comes first. Outside metals each face has its own zero, its vacuum level, so a change of binding energy between faces includes that of their potentials, and spectra wouldn't show it as it stands. Members can differ in their site and coverage, and their own records have the known errors."], "members": [{"member": "bare Cu(111)", "note": "2p3/2 of surface Cu bonded to 9 Cu, and to Ga of the species; its sort is unchecked against measurements", "r²SCAN": 0.1, "RPBE": 0.1, "PBEsol": 0.1}, {"member": "hydroxylated α-Al₂O₃(0001), with 15.3 bridging OH per nm²", "note": "1s of surface O bonded to H and 2 Al, and to Ga of the species; its sort is unchecked against measurements", "r²SCAN": 1.52, "HSE06": 1.52, "PBEsol": 1.41}], "agreement": {"margin": 0.1, "all methods": {"on_each_member's_sign": {"agree": 1, "disagree": 0, "too_close_to_tell": 1}, "on_each_pair's_order": {"agree": 1, "disagree": 0}}, "PBEsol against r²SCAN": {"on_each_member's_sign": {"agree": 1, "disagree": 0, "too_close_to_tell": 1}, "on_each_pair's_order": {"agree": 1, "disagree": 0}, "mean_difference": -0.055, "mean_absolute_difference_as_percent_of_the_mean_size": 6.8, "mean_absolute_difference_in_changes_between_members_as_percent_of_their_mean_size": 7.7}}}, {"quantity": "Ga 2p3/2 binding energy from the clean face's vacuum level, in eV", "methods_and_checks": ["Plane-wave PAW DFT in VASP 6.6.1, as the difference of total energies with and without a core hole, corrected on a surface for the hole's periodic images. Each functional takes the same structure, which r²SCAN+rVV10 in our DFT code relaxed, mostly from a learned potential's proposal. Each element's binding energies are tied to one measured line, so the functionals' agreement on their size shows little, and it's their changes between members that test them. The runs have a frozen core, and on our test molecules r²SCAN's 2p shifts of Al, Si, P and S were on average 6 to 7% larger than all-electron PySCF's, by up to 0.6 eV, and some metals' were off by as large a share or more. A small shift whose initial- and final-state parts nearly cancel can be off by a larger one. A member with unlike atoms of an element gives the sort that its note names. Unless the quantity names an element, that atom can be of another element from one member to the next, as the one that binds comes first. Outside metals each face has its own zero, its vacuum level, so a change of binding energy between faces includes that of their potentials, and spectra wouldn't show it as it stands. Members can differ in their site and coverage, and their own records have the known errors."], "members": [{"member": "hydroxylated α-Al₂O₃(0001), with 15.3 bridging OH per nm²", "note": "2p3/2 of Ga in GaMe, bonded to C, and to O of the surface; its sort is unchecked against measurements", "r²SCAN": 1121.57, "HSE06": 1121.59, "PBEsol": 1121.49}, {"member": "α-cristobalite SiO₂(101) with 4.9 single silanols per nm²", "note": "2p3/2 of Ga in GaMe (which has no bond to the surface), bonded to C; its sort is unchecked against measurements", "r²SCAN": 1122.72, "HSE06": 1122.73, "PBEsol": 1122.63}], "agreement": {"margin": 0.1, "all methods": {"on_each_member's_sign": {"agree": 2, "disagree": 0}, "on_each_pair's_order": {"agree": 1, "disagree": 0}}, "HSE06 against r²SCAN": {"on_each_member's_sign": {"agree": 2, "disagree": 0}, "on_each_pair's_order": {"agree": 1, "disagree": 0}, "mean_difference": 0.015, "mean_absolute_difference_as_percent_of_the_mean_size": 0.0, "mean_absolute_difference_in_changes_between_members_as_percent_of_their_mean_size": 0.9}, "PBEsol against r²SCAN": {"on_each_member's_sign": {"agree": 2, "disagree": 0}, "on_each_pair's_order": {"agree": 1, "disagree": 0}, "mean_difference": -0.085, "mean_absolute_difference_as_percent_of_the_mean_size": 0.0, "mean_absolute_difference_in_changes_between_members_as_percent_of_their_mean_size": 0.9}}}, {"quantity": "C 1s binding energy from the clean face's vacuum level, in eV", "methods_and_checks": ["Plane-wave PAW DFT in VASP 6.6.1, as the difference of total energies with and without a core hole, corrected on a surface for the hole's periodic images. Each functional takes the same structure, which r²SCAN+rVV10 in our DFT code relaxed, mostly from a learned potential's proposal. Each element's binding energies are tied to one measured line, so the functionals' agreement on their size shows little, and it's their changes between members that test them. The runs have a frozen core, and on our test molecules r²SCAN's 2p shifts of Al, Si, P and S were on average 6 to 7% larger than all-electron PySCF's, by up to 0.6 eV, and some metals' were off by as large a share or more. A small shift whose initial- and final-state parts nearly cancel can be off by a larger one. A member with unlike atoms of an element gives the sort that its note names. Unless the quantity names an element, that atom can be of another element from one member to the next, as the one that binds comes first. Outside metals each face has its own zero, its vacuum level, so a change of binding energy between faces includes that of their potentials, and spectra wouldn't show it as it stands. Members can differ in their site and coverage, and their own records have the known errors."], "members": [{"member": "hydroxylated α-Al₂O₃(0001), with 15.3 bridging OH per nm²", "note": "1s of C in GaMe, bonded to 3 H and Ga; its sort is unchecked against measurements", "r²SCAN": 287.74, "HSE06": 287.75, "PBEsol": 287.85}, {"member": "α-cristobalite SiO₂(101) with 4.9 single silanols per nm²", "note": "1s of C in GaMe (which has no bond to the surface), bonded to 3 H and Ga; its sort is unchecked against measurements", "r²SCAN": 288.6, "HSE06": 288.61, "PBEsol": 288.7}], "agreement": {"margin": 0.1, "all methods": {"on_each_member's_sign": {"agree": 2, "disagree": 0}, "on_each_pair's_order": {"agree": 1, "disagree": 0}}, "HSE06 against r²SCAN": {"on_each_member's_sign": {"agree": 2, "disagree": 0}, "on_each_pair's_order": {"agree": 1, "disagree": 0}, "mean_difference": 0.01, "mean_absolute_difference_as_percent_of_the_mean_size": 0.0, "mean_absolute_difference_in_changes_between_members_as_percent_of_their_mean_size": 0.0}, "PBEsol against r²SCAN": {"on_each_member's_sign": {"agree": 2, "disagree": 0}, "on_each_pair's_order": {"agree": 1, "disagree": 0}, "mean_difference": 0.105, "mean_absolute_difference_as_percent_of_the_mean_size": 0.0, "mean_absolute_difference_in_changes_between_members_as_percent_of_their_mean_size": 1.2}}}]}